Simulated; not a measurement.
{"step": "Al(CH3)2Cl* → Al(CH3)2* + Cl*", "covered_by": "N(CH3)2*, 5 in the cell, or 4.3 a nm²", "face": "Al₃Sc(111)", "about": "Part of a network of reactions for the thermal atomic layer deposition of Al3Sc on itself. The slab was cut from the crystal at rev-vdW-DF2's lattice (a = 4.094 Å), and is 7.3 Å thick, with its lowest 50% of atoms held and Al and Sc outermost. In rev-vdW-DF2 it had the lowest surface energy of 9 endings of 5 low-index faces that aren't polar, each in its smallest cell, at chemical potentials midway between those of the film's equilibria with its two neighbouring solids. In rev-vdW-DF2's tests of this slab with Cl, CO and an adatom, a finer k-mesh than the energies' moved an energy of adsorption by up to 0.03 eV (2.3%), a wider cell (where the site was the same) by 0.04 eV (2.8%), and more held layers by 0.11 eV (7.6%), where the percentages are of those energies' mean size.", "method": "Plane-wave PAW DFT in our DFT code. rev-vdW-DF2 made the structures and vibrations, from starts that learned potentials proposed, and r²SCAN+rVV10, optB88-vdW and RPBE are single points on those structures. optB88-vdW is close kin to rev-vdW-DF2, so their agreement shows little. RPBE has no dispersion, so it binds large fragments too weakly, to the slab and to each other. A star marks what is adsorbed. Energies are electronic, with no zero-point energy unless they say so. PET-MAD ran with D3 dispersion. The slab is Al48Sc16, with its lowest 32 atoms held, in a cell of 1.16 nm² by 25 Å, with a dipole correction. Its k-mesh is 2×2 shifted for structures and 3×3 shifted for energies, which are extrapolated from a Gaussian smearing of 0.2 eV. Each energy had a search for lower electronic states. rev-vdW-DF2's also tested for a magnet, and the other methods have spin only where it found one. In a bond or a structure the slab's atoms are marked (s) and the layer's (l), and z is from the slab's highest atom under the layer alone. Atoms count as bonded within 1.22 times the sum of their covalent radii plus 0.1 Å, and hollows of different stacking aren't told apart. Wavenumbers are with the slab held still, so by the reduced mass the stretch of a bond to one of its atoms is too low, by up to about half where that atom is much the lighter. The layer is held still too, so the stretch of a heavy atom's bond to one of its light atoms can be several times too low. The layer's copies are spectators, and whatever the equation names is added to them. Every structure has that same count, which stay whole on the slab but are arranged anew, and its energy is taken against the layer alone, as its own search arranged it, which needn't be the lowest way. What is added can squeeze the spectators into the rest of a small cell, which can cost more than on a wide face at this coverage. Only a metal atom that is added, bare or in a complex, may bond to spectators, and not if one of its ligands is their like. Any other bond to one counts as another species, and so as another step. Whether such a layer would form, or last at a process's temperature, isn't tested here. Each reactant and product is at its lowest found, in a cell of its own with the whole layer. But Al(CH3)2Cl* was sought by landing the free molecule, so a lower form may lie behind a barrier. A path may pass through such a form, and the values still count from the given one.", "the_layer_alone_in_rev-vdW-DF2": {"copies_by_their_bonds": {"N to 1 Al and 1 Sc": 4, "N to 1 Sc": 1}}, "search": "The learned potential PET-MAD began 18 scans and 40 guesses with the bonds half made, tried tops in 64 further arrangements of the spectators, and refined the lowest. Another search began from a low pose of Al(CH3)2Cl* that DFT had relaxed, and DFT also tried pulling that apart. DFT tried only the lowest few paths, and a lower one may exist. Moves between sites, of the spectators too, are taken to be faster than the step.", "known_errors": ["Against 15 barriers of small molecules on Ru, Rh, Ir and NiAl, derived from measurements (three are those of functionals that match molecular beams, one of them RPBE), the mean absolute error was 0.41 eV (46% of the mean size) in rev-vdW-DF2, 0.50 (55%) in r²SCAN+rVV10, 0.35 (39%) in optB88-vdW and 0.16 (18%) in RPBE. On average rev-vdW-DF2 put the 7 from the gas 0.56 eV (77%) too low, the 5 splittings on the surface 0.29 eV (31%) too low and the 3 recombinations 0.28 eV (22%) too high. In rev-vdW-DF2, 29 differences between them of over 0.2 eV (0.87 on average) were 58% off, and 86% had the right sign. So rev-vdW-DF2 missed our pass mark (0.2 eV and 25%, with differences under 50% off and 85% right in sign). RPBE met it. Trends between faces are barely tested. No measured case had a halogen, a precursor or a large ligand, or was on Mo or a silicide.", "In all 26 whole reactions that were checked against tabulated enthalpies (of metal halides, carbonyls and RuO₄), all four methods put the way from the gaseous precursor to the film too far uphill, by a mean 1.6 to 1.9 eV a molecule (47% to 57% of the mean size). Their spread doesn't show this error, and how it's shared among the steps is unknown.", "That check is of clean faces. Among spectators only two values were checked, water's binding among O on Ru and CO's barrier to burning among O on Rh (with 0.44 of a layer, against the measured 0.5), and the mean absolute error was 0.18 eV (20% of the mean size) in rev-vdW-DF2, 0.33 (37%) in r²SCAN+rVV10, 0.18 (21%) in optB88-vdW and 0.27 (30%) in RPBE. These are too few for a pass.", "A lower arrangement may exist. A fragment that is no step's reactant has seldom had such a start.", "Of 161 random states and tops on covered faces, a search twice as long from another seed found one lower by over 0.1 eV for 29 (18%), by 1.12 eV at most, and only a higher one for 25. It found one for 1 of the 2 that had none.", "In 14 random cases with no spin in the narrower cells, VASP's r²SCAN+rVV10 gave the saddles' heights over their two ends within 0.008 eV of this program's on average (1.0% of their mean size), and 0.04 eV at worst."], "outcome": "The top is a saddle that was converged on DFT's forces, with a negative curvature along its mode. DFT relaxations from its two sides gave the structures before and after it. Those could stop at 0.05 eV/Å, so either may be a shelf and no true minimum.", "top_above_the_reactants_eV": {"covered": {"r²SCAN+rVV10": 1.41, "optB88-vdW": 1.38, "RPBE": 1.72}}, "top_above_the_free_molecule_eV": {"covered": {"r²SCAN+rVV10": 0.01, "optB88-vdW": -0.03, "RPBE": 2.0, "signs": "too near zero to tell"}}, "rates": {"about": "By transition-state theory, at kT/h over the highest in free energy of the top and the two sides, with no tunnelling, diffusion or count of equivalent paths. Where two fragments meet, a constant is per site, and is to be multiplied by both coverages. The adsorbate's atoms vibrate harmonically on a rigid slab, with imaginary modes and those under 50 cm⁻¹ raised to that, which understates the entropy of what is loosely bound. They leave out the layer's own vibrations and the entropy of its arrangements. The products apart have no energy here, so no rise to them is counted.", "°C": [200, 300, 400], "forward": {"rev-vdW-DF2_zero_point_change_to_the_top_eV": -0.01, "rev-vdW-DF2_prefactor_over_the_top_at_300_°C_per_s": "1.1e+12", "log10_rate_constant_per_s": {"rev-vdW-DF2": [-1.7, 0.7, 2.4], "r²SCAN+rVV10": [-2.9, -0.3, 1.6], "optB88-vdW": [-2.5, 0.0, 1.8], "RPBE": [-6.2, -3.0, -0.8], "range": [4.5, 3.7, 3.2], "range_without_RPBE": [1.2, 1.0, 0.8]}}, "from_the_gas": {"about": "Of an ideal gas that is trapped at every collision, and then either leaves or takes this step, on 15 sites a nm². It assumes a free way to where the path begins, which may be a ready hole in the layer, so the real chance may be orders of magnitude lower.", "collisions_per_site_and_s_at_10_Pa": [8400.0, 7600.0, 7000.0], "log10_chance_per_collision_if_the_way_in_is_free": {"rev-vdW-DF2": [-8.2, -7.9, -7.7], "r²SCAN+rVV10": [-7.7, -7.5, -7.3], "optB88-vdW": [-7.2, -7.1, -7.0], "RPBE": [-28.9, -25.0, -22.2], "range": [21.7, 17.9, 15.2], "range_without_RPBE": [1.0, 0.8, 0.7]}}}, "in_rev-vdW-DF2": {"apart": {"Al(CH3)2Cl*": "Cl to 1 Sc; Al to a spectator's N", "Al(CH3)2*": "Al to 2 Al and 1 Sc; C to 1 Sc; H to 1 Sc; Al to a spectator's N"}, "along_the_path": {"before": {"eV_against_the_top_on_the_structures_mesh": -0.71, "parting_Al1–Cl10_Å": 2.26, "bonded": "Cl to 1 Sc; Al to a spectator's N"}, "top": {"eV_against_the_top_on_the_structures_mesh": 0.0, "parting_Al1–Cl10_Å": 2.84, "bonded": "Al to 2 Al; Cl to 1 Sc; Al to a spectator's N"}, "after": {"eV_against_the_top_on_the_structures_mesh": -0.05, "parting_Al1–Cl10_Å": 3.32, "bonded": "Al to 2 Al; Cl to 1 Al and 1 Sc; Al to a spectator's N"}}, "at_the_top": {"bonds_to_the_slab_Å": {"Al1–Al(s)": [3.01, 3.07], "Cl10–Sc(s)": [2.46]}, "own_bonds_Å": {"Al1–C2": 1.99, "Al1–C6": 2.02, "Al1–Cl10": 2.84}, "bader_charge_e": -0.18, "bader_charges_e": {"Al1": 2.07, "C2": -0.66, "C6": -0.67, "Cl10": -0.75}, "work_function_eV": {"the_layer_alone": 3.33, "with_it": 3.51}, "wavenumbers_cm-1": "37i 94 137 138 144 166 184 192 240 259 285 315 541 572 614 635 677 717 1137 1179 1381 1399 1405 1413 2869 2916 2937 2981 2989 3014", "to_the_nearest_spectators_Å": ["Al1–N(l) 1.97", "Cl10–H(l) 2.58", "Al1–H(l) 2.68"], "structure_Å": "Al1 0.00 0.00 2.61; C2 -0.24 -0.93 4.36; H3 -0.37 -0.16 5.13; H4 0.61 -1.57 4.65; H5 -1.14 -1.56 4.40; C6 -1.27 1.58 2.68; H7 -2.27 1.36 2.28; H8 -1.39 1.88 3.73; H9 -0.88 2.45 2.12; Cl10 1.16 -2.52 2.01; Al(s) 2.02 0.83 0.46; Al(s) -0.73 0.56 -0.26; Sc(s) 0.69 -1.90 -0.33; N(l) 1.81 0.77 2.52; H(l) -1.26 -3.06 2.73; H(l) -2.59 -0.60 2.90"}}, "notes": ["On the clean face's lowest proposed path DFT found no saddle, as it only falls towards the products, so there is no top to compare.", "In RPBE the reactant lies above the free molecule at this structure, so barriers and rates from that state mean little there."], "doubts": ["The barrier to getting through the layer from the gas has no estimate here, and may be what limits this step.", "Some of these results are doubtful; see the notes after them."], "notes_on_the_results": {"doubts": ["Al(CH3)2Cl*, with the layer, moves an atom of the slab by about 0.78 Å, so it doesn't simply lie on the face as that was cut.", "In rev-vdW-DF2 1 of 7 starts of Al(CH3)2Cl* didn't stay as they were. The lowest of those became Al(CH3)2* + Cl*, 1.28 eV above the given state, which may be short-lived.", "In rev-vdW-DF2 2 of 5 starts of Al(CH3)2Cl* on the clean face didn't stay as they were. The lowest of those became Al(CH3)2* + Cl*, 0.12 eV below the given state, which may be short-lived.", "The top, with the layer, moves an atom of the slab by about 0.84 Å, so it doesn't simply lie on the face as that was cut."]}, "run_times": ["a search for a fragment's layers with the learned potential PET-MAD (172 atoms): 4,775 s on 16 vCPUs (AMD EPYC).", "anneals by molecular dynamics, and relaxations with a learned potential, and not DFT (109 atoms): 135 s on one shared H100.", "relaxations with a learned potential, and not DFT (109 atoms): 2 s on one shared H100.", "rev-vdW-DF2 relaxation of a slab in our DFT code, 5 runs (109 atoms): 115 to 171 s each on 16 vCPUs (AMD EPYC).", "rev-vdW-DF2 single point on a slab in our DFT code, with a search for lower electronic states, 3 runs (109 to 119 atoms): 21 to 484 s each on 16 vCPUs (AMD EPYC).", "a search for a fragment's poses with the learned potential PET-MAD (74 atoms): 777 s on 16 vCPUs (AMD EPYC).", "a search for a step's saddles with the learned potential PET-MAD, 3 runs (74 to 119 atoms): 800 to 2,581 s each on 16 vCPUs (AMD EPYC).", "a search for a fragment's poses among spectators with the learned potential PET-MAD (119 atoms): 1,289 s on 16 vCPUs (AMD EPYC).", "rev-vdW-DF2 search for a saddle and its ends in our DFT code, with the learned potential PET-MAD choosing the steps, 3 runs (119 atoms): 773 to 1,057 s each on 16 vCPUs (AMD EPYC, Intel Xeon).", "r²SCAN+rVV10 single point on a slab in our DFT code, with a search for lower electronic states, 2 runs (109 to 119 atoms): 140 to 296 s each on 16 vCPUs (AMD EPYC, Intel Xeon).", "optB88-vdW single point on a slab in our DFT code, with a search for lower electronic states, 2 runs (109 to 119 atoms): 45 to 91 s each on 16 vCPUs (AMD EPYC).", "RPBE single point on a slab in our DFT code, with a search for lower electronic states, 2 runs (109 to 119 atoms): 23 to 31 s each on 16 vCPUs (AMD EPYC).", "rev-vdW-DF2 force constants of an adsorbate by finite differences in our DFT code, 2 runs (119 atoms): 316 to 445 s each on 16 vCPUs (AMD EPYC, Intel Xeon)."]}